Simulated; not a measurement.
{"formula": "Bi2Se2S", "space_group": "R-3m", "property": "orbital make-up of the electronic states", "method": {"name": "r²SCAN+rVV10, with Löwdin's projections of the states", "program": "our DFT code", "known_error": "In our tests on 61 crystals, our DFT code and VASP agreed within 0.05 eV on a centre and 1 point on a share nine times in ten, but another choice of orbitals often changes a share by 10 to 60% of itself, and typically moves a centre by 0.1 eV, or by 0.3 for an early metal's d and 0.7 for a metal's p."}, "notes": ["Our DFT code projects the states on free atoms' orbitals, made orthogonal by Löwdin's method, and our own script averages over energy, so counts and shares are approximate.", "A shell's centre is the mean energy of the middle 80% of its filled states, over all its element's atoms, and its marks are the means around their 10% and 90% points. Its count includes its share of the bonds, so a formally empty shell has one too.", "Energies are from the valence-band top, and states are counted down to −17 eV. A shell may have gaps between its marks, so its centre is a mean and needn't be a level. Weight in a distant band can pull a mark far out, and the centre too.", "The shares of the highest filled and the lowest empty state are means over any states that are degenerate with them. Those within 0.3 eV can differ, since a flatter band nearby can outweigh that state.", "The rest of the states lies in shells that aren't named, such as most elements' outer s, or in no orbital, as between the atoms.", "These states are calculated without spin–orbit coupling, which would split Bi 6p and Se 4p, and could mix or swap the make-up of the band edges.", "The remaining notes are on the crystal's structure and ground state.", "Without spin–orbit coupling, the gap in r²SCAN+rVV10 of a compound of Pb, Bi or Po can be far wider than the real one, as it is in PbTe and Bi₂Te₃.", "With spin–orbit coupling a gap in r²SCAN+rVV10 is usually too narrow, so it needn't be nearer the real one than the gap without."], "caution": "The crystal's structure or ground state is in some doubt; see the notes after the results.", "values": {"filled_shells": {"Bi 6s": {"electrons_per_atom": 2.0, "centre_eV": -10.43, "lower_mark_eV": -13.8, "upper_mark_eV": -3.7}, "Bi 6p": {"electrons_per_atom": 2.3, "centre_eV": null, "lower_mark_eV": null, "upper_mark_eV": -2.0}, "Se 4p": {"electrons_per_atom": 4.4, "centre_eV": -2.41, "lower_mark_eV": -5.0, "upper_mark_eV": -0.8}, "S 3p": {"electrons_per_atom": 4.7, "centre_eV": -2.74, "lower_mark_eV": -5.5, "upper_mark_eV": -0.9}}, "shares_within_0.3_eV_of_the_valence_band_top_percent": {"Se 4p": 67, "Bi 6s": 11, "S 3p": 10, "Bi 6p": 7, "the rest": 4}, "shares_within_0.3_eV_of_the_conduction_band_bottom_percent": {"Bi 6p": 64, "Se 4p": 12, "Bi 6s": 2, "S 3p": 2, "the rest": 20}, "shares_of_the_highest_filled_state_percent": {"Se 4p": 76, "Bi 6s": 13, "S 3p": 8, "the rest": 3}, "shares_of_the_lowest_empty_state_percent": {"Bi 6p": 72, "Se 4p": 2, "Bi 6s": 1, "the rest": 24}}, "structure": {"cell": {"a": 4.096, "c": 28.965}, "sites": [["Bi", "6c", 0, 0, 0.3962], ["Se", "6c", 0, 0, 0.216], ["S", "3a", 0, 0, 0]], "relaxed_in": "r²SCAN+rVV10", "starting_structure": "a calculated one from the Alexandria database"}, "ground_state": {"method": "r²SCAN+rVV10", "program": "our DFT code", "energy_above_hull_meV_per_atom": 0, "magnetic_order": "none"}, "notes_on_the_results": {"notes": ["Part of Bi 6p lies far down, among the s bands, which pull its lower mark down to −11.5 eV, and can pull its centre too, which comes out at −4.19 eV, so neither is given as a value.", "The remaining notes are on the crystal's structure and ground state.", "Learned potentials relaxed some other structures of this formula and put them higher, and DFT didn't calculate them, so one may still be lower."]}, "run_times": {"this_property": ["Our DFT code, r²SCAN+rVV10 single point with density of states (5 atoms, 8×8×8 k-mesh, 16×16×16 k-mesh for the density of states): 19 s on 16 vCPUs (AMD EPYC)."]}}